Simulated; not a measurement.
{"title": "Co-reactant's ligand exchange, on hydroxylated rutile SnO₂(110), with 4.7 terminal OH and 4.7 bridging OH per nm²: first GaMe₃ binds at O–H and loses Me as CH₄; and in this step H₂O replaces the grafted group's Me with OH, releasing CH₄", "sort": "co-reactant's ligand exchange", "process": "Steps of this sort occur in a co-reactant's half-cycle of atomic layer deposition. These molecules and this surface are one of many combinations that were calculated for comparison, and need not be a working process.", "equation": "O–GaMe₂* + H₂O → O–GaMe(OH)* + CH₄", "notation": "A star marks what is bound to the surface. The atoms before a grafted atom count the surface's hydrogens that its ligands have taken, and it may be bonded to more. Me is methyl.", "surface": "hydroxylated rutile SnO₂(110), with 4.7 terminal OH and 4.7 bridging OH per nm², carrying the product of O–H* + GaMe₃ → O–GaMe₂* + CH₄. Its Ga atom is bonded to one O and one OH of the face's own", "molecules": ["GaMe₃, trimethylgallium (TMGa)", "H₂O, water", "CH₄, methane"], "series": [{"series": "on several surfaces: first GaMe₃ binds at X–H and loses Me as CH₄; and in this step H₂O replaces the grafted group's Me with OH, releasing CH₄", "what_changes": "the surface", "here": "hydroxylated rutile SnO₂(110), with 4.7 terminal OH and 4.7 bridging OH per nm²"}, {"series": "on hydroxylated rutile SnO₂(110), with 4.7 terminal OH and 4.7 bridging OH per nm²: first MMe₃ binds at O–H and loses Me as CH₄; and in this step H₂O replaces the grafted group's Me with OH, releasing CH₄", "what_changes": "the central atom M", "here": "Ga"}, {"series": "on hydroxylated rutile SnO₂(110), with 4.7 terminal OH and 4.7 bridging OH per nm²: first GaL₃ binds at O–H and loses L as HL; and in this step H₂O replaces the grafted group's L with OH, releasing HL", "what_changes": "the ligand L", "here": "Me"}], "method": {"slab": "The slab was cut from the bulk crystal, with 4 trilayers, of which the lowest 2 are held. Water was split on it, at places that were sought with the learned potential PET-MAD and ranked in r²SCAN+rVV10. Its back has the same ending, which is held too. The cell has r²SCAN+rVV10's own lattice constants. Binding on this face changes with the number of layers. On the bare slab, split water is bound about 0.1 eV (6%) more weakly than with five or six. For this record DFT relaxed all but the 90 held atoms of the slab's 188 (GaSn₄₈C₂H₂₉O₁₀₈), in a periodic cell of 11.71 by 11.71 Å at 70° (1.29 nm²) that is 32.5 Å high.", "dft": "Plane-wave PAW DFT in our DFT code, with a cutoff of 540 eV (around which the plane waves fade out), the Γ point alone, Gaussian smearing of 0.01 eV and a dipole correction. Each gas is one molecule in a box, at the same cutoff. Structures were converged on r²SCAN+rVV10's own forces, to 0.03 eV/Å unless a doubt says otherwise, by our optimiser, in which a learned potential only chooses the next point. Each energy is then a single point with a search for lower electronic states, magnetic ones included. The values in HSE06-D3(BJ), rev-vdW-DF2, RPBE and ωB97M-V are such single points on r²SCAN+rVV10's structures, and not those methods' own minima or saddles. RPBE has no dispersion term, so can put a state that dispersion binds, as it does a large adsorbed molecule, far too high.", "search": "Paths were searched with the potential PET-MAD (PET-MAD-S 1.6, learned from r²SCAN without spin), with D3(BJ) added. From 8 choices of reacting atoms it relaxed 221 poses with the bonds half made, tried to climb from 33 of them to saddles, and drove the bonds from 20 other starts, and found 29 paths, repeats included. The choices were of these sorts: at the grafted Ga, with the molecule's hydrogen going straight to the Me; at the grafted Ga, with the molecule's proton passed on by an OH bonded to two Sn; at the grafted Ga, with the molecule's proton passed on by an OH bonded to one Sn; at the grafted Ga, with the molecule's proton passed on by an OH bonded to one Ga and one Sn. A second learned potential made 181 further searches for saddles and relaxed 200 poses of the adsorbed gas. 10 of the lowest paths were then tried in DFT. The record gives one that runs downhill from the gas if there is one, and otherwise the lowest, preferring those without side reactions. Each saddle has a negative curvature in DFT, and was followed down on both sides. A lower path, or another reaction altogether, may exist. Any barrier between the gas and the path's start wasn't searched for in DFT.", "zero_point_terms": "They are harmonic, from the vibrations of 19 atoms at and around the reacting bonds, with all the others held. Each is for r²SCAN+rVV10's own states, and needn't suit a method whose value is between others.", "warnings": "The optimiser's points go through the program's interface for dynamics, which can warn of a trajectory's energy whenever the search jumps to an unrelated structure. A real change of electronic state at a given structure shows against its single point, and is then listed as a doubt."}, "known_errors": ["This sort of step missed our check against measurements. Against 4 measured apparent activation energies, of silanes with silica's OH and of water with Al–CH₃, with zero-point terms added, r²SCAN+rVV10 was off by 0.27 eV on average (31% of their mean size), and too low in 2. On the same structures the error was 0.26 eV (30%) in HSE06-D3(BJ), 0.28 eV (33%) in rev-vdW-DF2, 0.48 eV (56%) in RPBE. Of 5 differences over 0.3 eV between those cases, r²SCAN+rVV10 had the right sign in 3, and was off by 0.45 eV (55%) on average. One reference was measured in supercritical CO₂, and one is our slope through two measured rates. No barrier of a metal precursor, or on a nitride, was checked. As a rough test of energies, one molecule's ligand exchanges in r²SCAN+rVV10 released this share of a whole cycle's measured heat, which includes the film's condensation: 72% for Al₂O₃.", "In 97 random steps of this kind, searched with one potential, a second search with twice the tries found a path more than 0.1 eV lower, or one with no barrier, in 16, where barriers averaged 0.9 eV. Three slower ones hadn't ended, and neither search can find a mechanism that wasn't among its routes.", "On our structures, mostly of non-metals, VASP's single points repeated 133 of r²SCAN+rVV10's barriers to 0.008 eV on average (1% of their mean size), and 159 reaction energies to 0.012 eV (1%). A finer k-mesh moved such values by under 0.01 eV on average (under 1%), and by 0.17 eV at most.", "Energies are electronic ones, extrapolated to no smearing, with no zero-point, thermal or entropy terms and no spin–orbit coupling. They hold for this slab and coverage, and the slab's size wasn't varied for this case."], "reacting_bonds": {"site_and_mechanism": "at the grafted Ga, with the molecule's proton passed on by an OH bonded to two Sn", "bonds_to_form": ["Ga180–O189", "H190–O157", "H163–C185"], "bonds_to_break": ["O189–H190", "O157–H163", "Ga180–C185"]}, "outcome": "Three saddles were found on the path.", "values": [{"quantity": "barrier", "definition": "The energy of saddle 1 less that of the adsorbed complex. It's the path's largest rise from a minimum to a later saddle. The path itself starts 0.19 eV above the latter, and no barrier between those two was calculated.", "eV": {"r²SCAN+rVV10": 1.28, "HSE06-D3(BJ)": 1.37, "rev-vdW-DF2": 1.25, "RPBE": 1.3, "ωB97M-V": 1.44}, "agreement": "The slab's 4 methods with dispersion span 0.19 eV, or 15% of r²SCAN+rVV10's value.", "zero_point_term_to_add_eV": {"r²SCAN+rVV10": -0.14}}, {"quantity": "saddle's energy from the gas", "definition": "The energy of saddle 1 less that of the reactants apart. It's negative where the saddle lies below the gas's level.", "eV": {"r²SCAN+rVV10": 0.46, "HSE06-D3(BJ)": 0.59, "rev-vdW-DF2": 0.5, "RPBE": 0.97, "ωB97M-V": 0.72}, "agreement": "The slab's 4 methods with dispersion agree on the sign, and span 0.26 eV, or 57% of r²SCAN+rVV10's value. RPBE, without dispersion, has the same sign as r²SCAN+rVV10.", "zero_point_term_to_add_eV": {"r²SCAN+rVV10": -0.05}}, {"quantity": "reverse barrier", "definition": "The energy of saddle 1 less that of intermediate 2. It's the largest such rise on the way back from the path's end.", "eV": {"r²SCAN+rVV10": 2.07, "HSE06-D3(BJ)": 2.12, "rev-vdW-DF2": 2.02, "RPBE": 2.22, "ωB97M-V": 2.17}, "agreement": "The slab's 4 methods with dispersion span 0.15 eV, or 7% of r²SCAN+rVV10's value.", "zero_point_term_to_add_eV": {"r²SCAN+rVV10": -0.09}}, {"quantity": "adsorption energy", "definition": "The energy of the adsorbed complex less that of the reactants apart. It's negative where the gas binds. The value includes a change of the surface's own, in which O170–Ga180 parted. Only places near the reacting sites were searched.", "eV": {"r²SCAN+rVV10": -0.82, "HSE06-D3(BJ)": -0.78, "rev-vdW-DF2": -0.75, "RPBE": -0.33, "ωB97M-V": -0.72}, "agreement": "The slab's 4 methods with dispersion agree on the sign, and span 0.10 eV, or 12% of r²SCAN+rVV10's value. RPBE, without dispersion, has the same sign as r²SCAN+rVV10.", "zero_point_term_to_add_eV": {"r²SCAN+rVV10": 0.09}}, {"quantity": "reaction energy", "definition": "The energy of the products apart less that of the reactants apart. It's negative where the step releases energy. The surface after was relaxed from this path's end, and may not be in its lowest form.", "eV": {"r²SCAN+rVV10": -1.37, "HSE06-D3(BJ)": -1.27, "rev-vdW-DF2": -1.29, "RPBE": -1.25, "ωB97M-V": -1.2}, "agreement": "The slab's 4 methods with dispersion agree on the sign, and span 0.17 eV, or 12% of r²SCAN+rVV10's value. RPBE, without dispersion, has the same sign as r²SCAN+rVV10.", "zero_point_term_to_add_eV": {"r²SCAN+rVV10": -0.03}}, {"quantity": "reaction energy before anything leaves", "definition": "The energy of the path's end less that of the reactants apart.", "eV": {"r²SCAN+rVV10": -1.55, "HSE06-D3(BJ)": -1.47, "rev-vdW-DF2": -1.45, "RPBE": -1.15, "ωB97M-V": -1.39}, "agreement": "The slab's 4 methods with dispersion agree on the sign, and span 0.16 eV, or 10% of r²SCAN+rVV10's value. RPBE, without dispersion, has the same sign as r²SCAN+rVV10.", "zero_point_term_to_add_eV": {"r²SCAN+rVV10": 0.01}}, {"quantity": "desorption energy of what leaves", "definition": "The energy of the products apart less that of the path's end. It includes the surface's relaxation afterwards, and no barrier to it was searched for.", "eV": {"r²SCAN+rVV10": 0.18, "HSE06-D3(BJ)": 0.2, "rev-vdW-DF2": 0.16, "RPBE": -0.1, "ωB97M-V": 0.19}, "agreement": "The slab's 4 methods with dispersion agree on the sign, and span 0.04 eV, or 22% of r²SCAN+rVV10's value. RPBE, without dispersion, has the opposite sign to r²SCAN+rVV10.", "zero_point_term_to_add_eV": {"r²SCAN+rVV10": -0.04}}], "rate_constants": {"about": "log₁₀ of rates in s⁻¹ over one saddle at one site, by harmonic transition-state theory. Each takes its method's energies, and r²SCAN+rVV10's quantum vibrations of the atoms that the zero-point terms cover, with those under 50 cm⁻¹ raised to that. The spread is that of the methods with dispersion. It isn't the whole error, since tunnelling, other paths, anharmonic motion and the other atoms' entropy are left out. None is given where a barrier is too low for the theory, or from a molecule that the method binds by under 3kT. They haven't been checked against measurements, and aren't rates of growth or etching.", "tables": [{"of": "From the gas over saddle 1. It's for a free site and an ideal gas at 1 Torr, and holds while adsorbed molecules mostly desorb again. None is given where they would mostly fill the site.", "rates": [{"celsius": 100, "log10_per_second": {"r²SCAN+rVV10": -2.8, "HSE06-D3(BJ)": -4.5, "rev-vdW-DF2": -3.2, "RPBE": -9.7, "ωB97M-V": -6.2}, "spread_in_decades": 3.4}, {"celsius": 200, "log10_per_second": {"r²SCAN+rVV10": -1.6, "HSE06-D3(BJ)": -3.0, "rev-vdW-DF2": -1.9, "RPBE": -7.0, "ωB97M-V": -4.3}, "spread_in_decades": 2.7}, {"celsius": 300, "log10_per_second": {"r²SCAN+rVV10": -0.8, "HSE06-D3(BJ)": -1.9, "rev-vdW-DF2": -1.1, "RPBE": -5.3, "ωB97M-V": -3.1}, "spread_in_decades": 2.3}, {"celsius": 400, "log10_per_second": {"r²SCAN+rVV10": -0.2, "HSE06-D3(BJ)": -1.2, "rev-vdW-DF2": -0.5, "RPBE": -4.1, "ωB97M-V": -2.1}, "spread_in_decades": 1.9}]}, {"of": "From the adsorbed complex over saddle 1. The molecule can desorb instead, so this doesn't rank gases by how readily they react.", "rates": [{"celsius": 100, "log10_per_second": {"r²SCAN+rVV10": -2.4, "HSE06-D3(BJ)": -3.7, "rev-vdW-DF2": -2.0, "RPBE": -2.8, "ωB97M-V": -4.6}, "spread_in_decades": 2.6}, {"celsius": 200, "log10_per_second": {"r²SCAN+rVV10": 0.9, "HSE06-D3(BJ)": 0.0, "rev-vdW-DF2": 1.3, "RPBE": 0.7, "ωB97M-V": -0.8}, "spread_in_decades": 2.1}, {"celsius": 300, "log10_per_second": {"r²SCAN+rVV10": 3.1, "HSE06-D3(BJ)": 2.3, "rev-vdW-DF2": 3.4, "RPBE": 2.9, "ωB97M-V": 1.7}, "spread_in_decades": 1.7}, {"celsius": 400, "log10_per_second": {"r²SCAN+rVV10": 4.7, "HSE06-D3(BJ)": 4.0, "rev-vdW-DF2": 4.9, "RPBE": 4.5, "ωB97M-V": 3.5}, "spread_in_decades": 1.4}]}, {"of": "Backwards from intermediate 2 over saddle 1. The molecule can desorb instead, so this doesn't rank gases by how readily they react.", "rates": [{"celsius": 100, "log10_per_second": {"r²SCAN+rVV10": -14.9, "HSE06-D3(BJ)": -15.5, "rev-vdW-DF2": -14.3, "RPBE": null, "ωB97M-V": -16.2}, "spread_in_decades": 1.9}, {"celsius": 200, "log10_per_second": {"r²SCAN+rVV10": -9.2, "HSE06-D3(BJ)": -9.7, "rev-vdW-DF2": -8.7, "RPBE": null, "ωB97M-V": -10.2}, "spread_in_decades": 1.5}, {"celsius": 300, "log10_per_second": {"r²SCAN+rVV10": -5.5, "HSE06-D3(BJ)": -5.9, "rev-vdW-DF2": -5.1, "RPBE": null, "ωB97M-V": -6.3}, "spread_in_decades": 1.2}, {"celsius": 400, "log10_per_second": {"r²SCAN+rVV10": null, "HSE06-D3(BJ)": -3.2, "rev-vdW-DF2": null, "RPBE": null, "ωB97M-V": null}}]}]}, "notes": ["A separate search over sites and conformers found no product of this equation alone that lies more than 0.05 eV below this path's."], "states": {"about": "All of these are r²SCAN+rVV10's, unless a key names another method. An atom's number is its place in the cell, and a bonded neighbour is any atom within about 1.3 times the sum of the covalent radii, which at a saddle can be a mere contact. Energies count from the surface before the step, with any arriving gas far away. An imaginary wavenumber is from DFT's curvature along a direction that the optimiser's model gave, so its size is a lower limit. Stiff vibrations are the harmonic ones above 1300 cm⁻¹, of the atoms around the reacting bonds alone. A slab's gap and edges are those of the whole thin slab at its k-points, surface states and underside included, so they aren't the material's own. Where a molecule has no bound empty level, its LUMO is a state of its box. The dipole is the whole cell's, and is positive where its positive end is on top.", "in_order": [{"state": "the surface before the step", "is": "a minimum", "lengths_Å": {"H163–C185": 2.64, "O157–H163": 0.99, "Ga180–C185": 1.96}, "bonded_neighbours_Å": {"O157": "H163 0.99, Sn146 2.10, Sn145 2.12", "H163": "O157 0.99", "Ga180": "O160 1.95, O170 2.03, C185 1.96, C181 1.96", "C185": "H186 1.09, H187 1.09, H188 1.09, Ga180 1.96"}, "bader_charges_e": {"O157": -1.27, "H163": 0.63, "Ga180": 1.54, "C185": -0.42}, "gap_eV": {"r²SCAN+rVV10": 1.48, "HSE06-D3(BJ)": 2.23}, "band_edges_from_the_vacuum_eV": {"r²SCAN+rVV10": {"highest_filled": -6.6, "lowest_empty": -5.11}, "HSE06-D3(BJ)": {"highest_filled": -7.16, "lowest_empty": -4.92}}, "dipole_e_Å": 0.05}, {"state": "the arriving gas", "is": "a molecule of H₂O", "lengths_Å": {"O189–H190": 0.96}, "stiff_vibrations_per_cm": [1642, 3811, 3913], "bonded_neighbours_Å": {"O189": "H190 0.96, H191 0.96", "H190": "O189 0.96"}, "bader_charges_e": {"O189": -1.13, "H190": 0.57}, "homo_lumo_gap_eV": {"r²SCAN+rVV10": 7.22, "HSE06-D3(BJ)": 7.97}}, {"state": "the adsorbed complex", "is": "a minimum off the path, the lowest that was found with the gas whole, which may lie at another site", "energy_eV": -0.82, "lengths_Å": {"O189–H190": 1.02, "O189–Ga180": 2.0, "H190–O170": 1.51}, "bonded_neighbours_Å": {"O170": "H179 0.97, Sn140 2.04", "Ga180": "C185 1.95, C181 1.95, O160 1.96, O189 2.00", "O189": "H191 0.98, H190 1.02, Ga180 2.00", "H190": "O189 1.02"}, "bader_charges_e": {"O170": -1.23, "Ga180": 1.55, "O189": -1.27, "H190": 0.66, "sum over the atoms from the gas": 0.01}, "gap_eV": {"r²SCAN+rVV10": 1.57, "HSE06-D3(BJ)": 2.35}, "dipole_e_Å": 0.05, "other_bonds_since_the_reactants": "O170–Ga180 parted"}, {"state": "the path's start", "is": "a minimum", "energy_eV": -0.63, "lengths_Å": {"Ga180–O189": 4.05, "H190–O157": 2.86, "H163–C185": 2.82, "O189–H190": 0.96, "O157–H163": 1.0, "Ga180–C185": 1.96}}, {"state": "saddle 1", "is": "a saddle", "energy_eV": 0.46, "lengths_Å": {"Ga180–O189": 3.69, "H190–O157": 2.31, "H163–C185": 1.34, "O189–H190": 0.97, "O157–H163": 1.33, "Ga180–C185": 2.12}, "angles_deg": {"H190–O189–Ga180": 56, "C185–Ga180–O189": 64, "O189–H190–O157": 167, "H163–O157–H190": 73, "O157–H163–C185": 164, "Ga180–C185–H163": 84}, "imaginary_wavenumber_per_cm": 1142, "bonded_neighbours_Å": {"O157": "Sn145 2.04, Sn146 2.08", "H163": "C185 1.34", "Ga180": "O160 1.87, O170 1.95, C181 1.94, C185 2.12", "C185": "H187 1.09, H186 1.10, H188 1.10, H163 1.34, Ga180 2.12", "O189": "H190 0.97, H191 0.98", "H190": "O189 0.97"}, "bader_charges_e": {"O157": -1.27, "H163": 0.45, "Ga180": 1.64, "C185": -0.54, "O189": -1.21, "H190": 0.58}, "gap_eV": {"r²SCAN+rVV10": 2.25, "HSE06-D3(BJ)": 3.2}, "dipole_e_Å": 0.17}, {"state": "intermediate 1", "is": "a minimum", "energy_eV": -0.11, "lengths_Å": {"Ga180–O189": 3.91, "H190–O157": 2.04, "H163–C185": 1.1, "O189–H190": 0.97, "O157–H163": 2.69, "Ga180–C185": 2.47}}, {"state": "saddle 2", "is": "a saddle", "energy_eV": -0.03, "lengths_Å": {"Ga180–O189": 2.91, "H190–O157": 1.97, "H163–C185": 1.11, "O189–H190": 0.98, "O157–H163": 2.46, "Ga180–C185": 2.55}, "angles_deg": {"H190–O189–Ga180": 95, "C185–Ga180–O189": 68, "O189–H190–O157": 158, "H163–O157–H190": 66, "O157–H163–C185": 140, "Ga180–C185–H163": 55}, "imaginary_wavenumber_per_cm": 52, "bonded_neighbours_Å": {"O157": "Sn145 2.00, Sn146 2.01", "H163": "C185 1.11", "Ga180": "O160 1.82, O170 1.92, C181 1.92", "C185": "H187 1.09, H188 1.09, H186 1.09, H163 1.11", "O189": "H191 0.97, H190 0.98", "H190": "O189 0.98"}, "bader_charges_e": {"O157": -1.26, "H163": -0.01, "Ga180": 1.68, "C185": -0.07, "O189": -1.22, "H190": 0.61}, "gap_eV": {"r²SCAN+rVV10": 2.15, "HSE06-D3(BJ)": 3.21}, "dipole_e_Å": 0.38}, {"state": "intermediate 2", "is": "a minimum", "energy_eV": -1.61, "lengths_Å": {"Ga180–O189": 1.9, "H190–O157": 1.48, "H163–C185": 1.09, "O189–H190": 1.04, "O157–H163": 5.93, "Ga180–C185": 4.55}, "bonded_neighbours_Å": {"O157": "Sn146 2.01, Sn145 2.02", "H163": "C185 1.09", "Ga180": "O160 1.88, O189 1.90, O170 1.92, C181 1.93", "C185": "H188 1.09, H163 1.09, H186 1.09, H187 1.09", "O189": "H191 1.03, H190 1.04, Ga180 1.90", "H190": "O189 1.04"}, "bader_charges_e": {"O157": -1.28, "H163": 0.02, "Ga180": 1.74, "C185": -0.01, "O189": -1.29, "H190": 0.66}, "gap_eV": {"r²SCAN+rVV10": 2.27, "HSE06-D3(BJ)": 3.36}, "dipole_e_Å": 0.26}, {"state": "saddle 3", "is": "a saddle", "energy_eV": -1.55, "lengths_Å": {"Ga180–O189": 1.85, "H190–O157": 1.12, "H163–C185": 1.09, "O189–H190": 1.31, "O157–H163": 5.94, "Ga180–C185": 4.52}, "angles_deg": {"H190–O189–Ga180": 117, "C185–Ga180–O189": 69, "O189–H190–O157": 166, "H163–O157–H190": 34, "O157–H163–C185": 99, "Ga180–C185–H163": 57}, "imaginary_wavenumber_per_cm": 97, "bonded_neighbours_Å": {"O157": "H190 1.12, Sn145 2.05, Sn146 2.05", "H163": "C185 1.09", "Ga180": "O189 1.85, O160 1.90, O170 1.95, C181 1.94", "C185": "H163 1.09, H188 1.09, H187 1.09, H186 1.09", "O189": "H191 0.99, Ga180 1.85", "H190": "O157 1.12"}, "bader_charges_e": {"O157": -1.3, "H163": 0.02, "Ga180": 1.73, "C185": -0.01, "O189": -1.28, "H190": 0.65}, "gap_eV": {"r²SCAN+rVV10": 2.28, "HSE06-D3(BJ)": 3.22}, "dipole_e_Å": 0.13}, {"state": "the path's end", "is": "a minimum", "energy_eV": -1.55, "lengths_Å": {"Ga180–O189": 1.84, "H190–O157": 1.09, "H163–C185": 1.09, "O189–H190": 1.36, "O157–H163": 5.88, "Ga180–C185": 4.54}, "bonded_neighbours_Å": {"O157": "H190 1.09, Sn145 2.06, Sn146 2.06", "H163": "C185 1.09", "Ga180": "O189 1.84, O160 1.91, O170 1.95, C181 1.94", "C185": "H188 1.09, H163 1.09, H187 1.09, H186 1.09", "O189": "H191 0.99, Ga180 1.84", "H190": "O157 1.09"}, "bader_charges_e": {"O157": -1.3, "H163": 0.02, "Ga180": 1.73, "C185": -0.01, "O189": -1.28, "H190": 0.65}, "gap_eV": {"r²SCAN+rVV10": 2.25, "HSE06-D3(BJ)": 3.17}, "dipole_e_Å": 0.11}, {"state": "the surface after the step", "is": "a minimum", "lengths_Å": {"Ga180–O189": 1.84, "H190–O157": 1.1, "O189–H190": 1.35}, "bonded_neighbours_Å": {"O157": "H190 1.10, Sn145 2.05, Sn146 2.06", "Ga180": "O189 1.84, O160 1.91, O170 1.95, C181 1.94", "O189": "H191 0.99, Ga180 1.84", "H190": "O157 1.10"}, "bader_charges_e": {"O157": -1.3, "Ga180": 1.73, "O189": -1.28, "H190": 0.65}, "gap_eV": {"r²SCAN+rVV10": 2.27, "HSE06-D3(BJ)": 3.18}, "band_edges_from_the_vacuum_eV": {"r²SCAN+rVV10": {"highest_filled": -7.3, "lowest_empty": -5.04}, "HSE06-D3(BJ)": {"highest_filled": -8.03, "lowest_empty": -4.85}}, "dipole_e_Å": 0.1}, {"state": "the leaving gas", "is": "a molecule of CH₄", "lengths_Å": {"H163–C185": 1.09}, "bonded_neighbours_Å": {"H163": "C185 1.09", "C185": "H186 1.09, H187 1.09, H163 1.09, H188 1.09"}, "bader_charges_e": {"H163": 0.0, "C185": 0.02}, "homo_lumo_gap_eV": {"r²SCAN+rVV10": 9.74, "HSE06-D3(BJ)": 10.18}}]}, "structures": {"about": "Positions in Å of the reacting groups and the atoms that hold them, with the vacuum along +z. The slab is periodic in its plane, so two bonded atoms may be printed a cell apart. The minima and saddles are r²SCAN+rVV10's.", "the path's start": "Sn145 3.88 2.78 18.47; Sn146 6.52 4.62 18.41; O157 5.32 3.60 19.80; O160 2.66 1.78 19.79; H163 5.85 2.86 20.20; O170 4.17 -0.63 20.57; Ga180 3.22 0.93 21.45; C181 1.67 0.24 22.43; C185 4.52 1.95 22.51; H186 5.22 2.63 22.04; H187 3.94 2.51 23.25; H188 5.11 1.22 23.07; O189 2.63 4.90 21.95; H190 3.21 4.20 21.64; H191 1.77 4.76 21.49", "saddle 1": "Sn145 3.90 2.81 18.41; Sn146 6.48 4.58 18.52; O157 5.17 3.60 19.80; O160 2.68 1.82 19.76; H163 5.09 2.76 20.83; O170 4.19 -0.59 20.57; Ga180 3.47 1.07 21.28; C181 2.24 0.70 22.73; C185 5.07 2.22 22.05; H186 6.09 2.61 21.95; H187 4.53 2.83 22.78; H188 5.32 1.24 22.47; O189 2.80 4.67 21.77; H190 3.39 4.31 21.09; H191 1.90 4.62 21.37", "saddle 2": "Sn145 3.94 2.82 18.47; Sn146 6.47 4.58 18.53; O157 5.20 3.67 19.78; O160 2.65 1.76 19.76; H163 5.02 1.88 21.46; O170 4.09 -0.64 20.59; Ga180 3.15 0.89 21.28; C181 2.08 0.63 22.85; C185 5.21 1.70 22.53; H186 6.20 2.15 22.61; H187 4.51 2.22 23.17; H188 5.30 0.64 22.77; O189 3.08 3.77 21.75; H190 3.83 3.98 21.15; H191 2.28 4.05 21.28", "saddle 3": "Sn145 3.89 2.81 18.45; Sn146 6.50 4.60 18.49; O157 5.19 3.69 19.77; O160 2.68 1.78 19.78; H163 6.39 -1.76 21.82; O170 4.17 -0.68 20.55; Ga180 3.48 0.98 21.30; C181 2.27 0.61 22.76; C185 7.00 -1.49 22.68; H186 8.05 -1.39 22.37; H187 6.65 -0.55 23.10; H188 6.93 -2.27 23.43; O189 4.99 2.02 21.51; H190 5.18 3.00 20.66; H191 5.83 1.52 21.30", "the path's end": "Sn145 3.89 2.80 18.45; Sn146 6.50 4.60 18.48; O157 5.18 3.70 19.77; O160 2.67 1.78 19.78; H163 6.43 -1.71 21.73; O170 4.17 -0.69 20.55; Ga180 3.48 0.98 21.31; C181 2.24 0.62 22.75; C185 7.01 -1.54 22.63; H186 8.07 -1.47 22.38; H187 6.68 -0.62 23.11; H188 6.87 -2.37 23.31; O189 4.99 2.01 21.53; H190 5.19 3.03 20.64; H191 5.82 1.52 21.32"}, "run_times": ["search for the lowest product with the learned potential PET-MAD and D3(BJ), 2 runs (191 to 193 atoms): 600 to 1,245 s each on 16 vCPUs (AMD EPYC, Intel Xeon).", "first guesses at the step's saddles with the learned potential PET-MAD and D3(BJ), 2 runs (191 to 193 atoms): 932 to 1,055 s each on 16 vCPUs (AMD EPYC).", "relaxations with a learned potential, and not DFT, 3 runs (186 to 191 atoms): 41 to 56 s each on one shared H100.", "checks of the proposed structures with the learned potential PET-MAD and D3(BJ), 3 runs (191 to 193 atoms): 68 to 452 s each on 8 vCPUs (AMD EPYC).", "r²SCAN+rVV10 relaxation in our DFT code, with the learned potential PET-MAD choosing the steps, 15 runs (180 to 191 atoms): 57 to 248 s each on 16 vCPUs (AMD EPYC, Intel Xeon).", "r²SCAN+rVV10 single point in our DFT code, with a search for lower electronic states, 22 runs (180 to 191 atoms): 69 to 446 s each on 16 vCPUs (AMD EPYC, Intel Xeon).", "r²SCAN+rVV10 relaxation of a molecule in our DFT code, with the learned potential PET-MAD choosing the steps, 4 runs (3 to 13 atoms): 12 to 44 s each on 8 vCPUs (AMD EPYC).", "r²SCAN+rVV10 single point of a molecule in our DFT code, with a search for lower electronic states, 4 runs (3 to 13 atoms): 15 to 37 s each on 8 vCPUs (AMD EPYC).", "search for the step's paths with the learned potential PET-MAD and D3(BJ) (191 atoms): 15,153 s on 16 vCPUs (AMD EPYC).", "searches for saddles and their ends with a learned potential, and not DFT, 3 runs (191 atoms): 46 to 444 s each on one shared H100.", "turning groups about their bonds, with no energies: 4 s on 4 vCPUs (AMD EPYC).", "r²SCAN+rVV10 search for saddles and their ends in our DFT code, with the learned potential PET-MAD choosing the steps (191 atoms): 3,219 s on 16 vCPUs (AMD EPYC).", "rev-vdW-DF2 single point of a molecule in our DFT code, with a search for lower electronic states, 2 runs (3 to 5 atoms): 11 to 18 s each on 8 vCPUs (AMD EPYC).", "RPBE single point of a molecule in our DFT code, with a search for lower electronic states, 2 runs (3 to 5 atoms): 6 to 12 s each on 8 vCPUs (AMD EPYC).", "HSE06-D3(BJ) single point of a molecule in our DFT code, with a search for lower electronic states, 2 runs (3 to 5 atoms): 12 to 18 s each on 8 vCPUs (AMD EPYC).", "ωB97M-V single point of a molecule in our DFT code, with a search for lower electronic states, 2 runs (3 to 5 atoms): 34 to 50 s each on 8 vCPUs (AMD EPYC).", "rev-vdW-DF2 single point in our DFT code, with a search for lower electronic states (188 atoms): 238 s on 16 vCPUs (Intel Xeon).", "RPBE single point in our DFT code, with a search for lower electronic states (188 atoms): 90 s on 16 vCPUs (AMD EPYC).", "HSE06-D3(BJ) single point in our DFT code, with a search for lower electronic states (188 atoms): 33 s on one H100.", "ωB97M-V single point in our DFT code, with a search for lower electronic states (188 atoms): 39 s on one H100.", "rev-vdW-DF2 single points on 7 structures in our DFT code, with a search for lower electronic states (191 atoms): 649 s on 16 vCPUs (AMD EPYC).", "RPBE single points on 7 structures in our DFT code, with a search for lower electronic states (191 atoms): 696 s on 16 vCPUs (Intel Xeon 6975P-C).", "HSE06-D3(BJ) single points on 7 structures in our DFT code, with a search for lower electronic states (191 atoms): 135 s on one H100.", "ωB97M-V single points on 7 structures in our DFT code, with a search for lower electronic states (191 atoms): 264 s on one H100.", "r²SCAN+rVV10 force constants by finite differences in our DFT code, 8 runs (186 to 191 atoms): 1,199 to 4,633 s each on 16 vCPUs (AMD EPYC, Intel Xeon).", "r²SCAN+rVV10 force constants by finite differences in our DFT code, 2 runs (3 to 5 atoms): 35 to 91 s each on 8 vCPUs (AMD EPYC)."]}